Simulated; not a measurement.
{"formula": "TaI2Cl2", "space_group": "Immm", "property": "orbital make-up of the electronic states", "method": {"name": "r²SCAN+rVV10, with Löwdin's projections of the states", "program": "our DFT code", "known_error": "In our tests on 61 crystals, our DFT code and VASP agreed within 0.05 eV on a centre and 1 point on a share nine times in ten, but another choice of orbitals often changes a share by 10 to 60% of itself, and typically moves a centre by 0.1 eV, or by 0.3 for an early metal's d and 0.7 for a metal's p."}, "notes": ["Our DFT code projects the states on free atoms' orbitals, made orthogonal by Löwdin's method, and our own script averages over energy, so counts and shares are approximate.", "A shell's centre is the mean energy of the middle 80% of its filled states, over all its element's atoms, and its marks are the means around their 10% and 90% points. Its count includes its share of the bonds, so a formally empty shell has one too.", "Energies are from the valence-band top, and states are counted down to −17 eV. A shell may have gaps between its marks, so its centre is a mean and needn't be a level. Weight in a distant band can pull a mark far out, and the centre too.", "The shares of the highest filled and the lowest empty state are means over any states that are degenerate with them. Those within 0.3 eV can differ, since a flatter band nearby can outweigh that state.", "The rest of the states lies in shells that aren't named, such as most elements' outer s, or in no orbital, as between the atoms. Most metals' empty p shells aren't projected on, so their neighbours' counts and shares take in part of that weight.", "These states are calculated without spin–orbit coupling, which would split I 5p and Ta 5d.", "The remaining notes are on the crystal's structure and ground state.", "The gap of a halide in r²SCAN+rVV10 is typically 25 to 35% too narrow, by our tests."], "values": {"filled_shells": {"Ta 5d": {"electrons_per_atom": 3.7, "centre_eV": null, "lower_mark_eV": null, "upper_mark_eV": -0.1}, "I 5p": {"electrons_per_atom": 5.1, "centre_eV": -2.42, "lower_mark_eV": -4.4, "upper_mark_eV": -0.9}, "Cl 3p": {"electrons_per_atom": 5.3, "centre_eV": -3.27, "lower_mark_eV": -4.9, "upper_mark_eV": -1.6}}, "shares_within_0.3_eV_of_the_valence_band_top_percent": {"Ta 5d": 78, "I 5p": 17, "Cl 3p": 2, "the rest": 4}, "shares_within_0.3_eV_of_the_conduction_band_bottom_percent": {"Ta 5d": 68, "Cl 3p": 18, "I 5p": 9, "the rest": 4}, "shares_of_the_highest_filled_state_percent": {"Ta 5d": 74, "I 5p": 19, "Cl 3p": 2, "the rest": 5}, "shares_of_the_lowest_empty_state_percent": {"Ta 5d": 70, "Cl 3p": 18, "I 5p": 8, "the rest": 4}}, "structure": {"cell": {"a": 7.503, "b": 8.182, "c": 9.816}, "sites": [["Ta", "4e", 0.208, 0, 0], ["I", "4i", 0, 0, 0.231], ["I", "4j", 0.5, 0, 0.1936], ["Cl", "8n", 0.23, 0.2826, 0]], "relaxed_in": "r²SCAN+rVV10", "starting_structure": "a calculated one from the Materials Project"}, "ground_state": {"method": "r²SCAN+rVV10", "program": "our DFT code", "energy_above_hull_meV_per_atom": 0, "magnetic_order": "none"}, "notes_on_the_results": {"notes": ["Part of Ta 5d lies far down, among the s bands, which pull its lower mark down to −8.8 eV, and can pull its centre too, which comes out at −3.02 eV, so neither is given as a value."]}, "run_times": {"this_property": ["Our DFT code, r²SCAN+rVV10 single point with density of states (10 atoms, 5×5×5 k-mesh, 10×10×10 k-mesh for the density of states): 24 s on 16 vCPUs (AMD EPYC)."]}}